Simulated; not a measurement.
{"formula": "Rb2LiAuH4", "space_group": "Fddd", "property": "band gap", "method": {"name": "HSE06, without phonons or spin–orbit coupling, but for the values that name the coupling", "program": "dft", "known_error": "In our tests on 150 semiconductors to which it gave 1 to 4 eV, HSE06 missed the measured gap by 0.3 eV on average, and was up to about 1 eV too narrow in ionic ones."}, "notes": ["HSE06's band edges were sought on its k-mesh, at points where the ground state's bands lie at or near their edges, and where its own levels pointed to a narrower gap. So a place that symmetry doesn't fix is usually taken from those bands, and is only rough.", "The change that spin–orbit coupling makes to the gap is from HSE06 made self-consistent with it.", "Coordinates of k are in the reciprocal axes of the conventional cell."], "values": {"band_gap_eV": 2.95, "gap_type": "direct", "valence_top_at": "near k = (0.49, 0.01, 0)", "conduction_bottom_at": "near k = (0.49, 0.01, 0)", "least_direct_gap_eV": 2.95, "band_gap_with_spin_orbit_eV": 2.93, "least_direct_gap_with_spin_orbit_eV": 2.93}, "structure": {"origin_choice": 2, "cell": {"a": 4.93, "b": 11.876, "c": 21.165}, "sites": [["Rb", "16g", 0.125, 0.125, 0.2966], ["Li", "8a", 0.125, 0.125, 0.125], ["Au", "8b", 0.125, 0.125, 0.625], ["H", "32h", 0.1034, 0.2889, 0.8312]], "relaxed_in": "r²SCAN", "starting_structure": "a calculated one from the Alexandria database"}, "ground_state": {"method": "r²SCAN", "program": "dft", "energy_above_hull_meV_per_atom": 45, "band_gap_eV": 2.55, "band_gap_with_spin_orbit_eV": 2.54, "magnetic_order": "none"}, "run_times": {"this_property": ["HSE06 single point with band energies, 2 runs (16 atoms, bands at 1 k-point): 9 s (15 k-points) and 11 s (40 k-points) on 16 vCPUs (Intel Xeon).", "HSE06+SOC single point with band energies (16 atoms, 15 k-points, bands at 1 k-point): 50 s on 16 vCPUs (Intel Xeon).", "Together these used 19 vCPU-minutes."]}}